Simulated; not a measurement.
{"material": "amorphous SiO₂/largely crystalline HfO₂ with an oxide layer of 75% Ti and 25% C", "family": "dipole layers between amorphous silica and largely crystalline hafnia", "design": {"dopant": "Ti", "codopant": "C", "share": 25}, "added_cations_1e14_per_cm2": {"C": 1.81, "Ti": 5.44}, "method": "Learned potentials made this structure. NEP89 quenched the two films, and PET-MAD relaxed them, and then, with every mass set to 25 u, melted the middle of the stack at 5000 K, held it at 3200 K for 4.5 ps, cooled it to 1400 K in 9 ps and then to 100 K, and relaxed it. r²SCAN at 500 eV (PAW, Γ point, dipole correction) then relaxed it for up to 12 steps, towards 0.12 eV/Å. Atoms tagged 0 stayed where the potentials put them, and those tagged 2 moved as one body. The undoped stacks' and crystalline oxides' values were calculated beforehand in the DFT code, with the same PAW files. A threshold shift is the vacuum step of a blank, which is the same stack with a layer of HfO₂, less this stack's. In trials with C alone, no chain of bonds joined the silica to the hafnia in 12 of 16 cells. The shift of such a cell is that of two separate faces with the oxide between them, and not of a bonded gate stack. About half of the carbon was free CO₂.", "check_against_measurements": "This method missed its check: for six elements, differences between mean shifts were 0.32 V off, where 0.25 was allowed and predicting no change gives 0.44. That supports a large change's direction, and not its size. The other quantities are unchecked. No measured shift was compared for C. Measured with Ti alone, in other stacks: about +0.25 V for 1 nm of its oxide (Maeng et al., Applied Physics Letters 96, 082905, 2010).", "limits": "There is no silicon channel, gate metal or fixed charge, and the layer was put at the interface by hand. The potentials have no explicit long-range electrostatics. PET-MAD's energies favour large dipoles more than r²SCAN's do, so it probably exaggerates differences between layers. The slab's free faces can set its gap. The melt's height is fixed by an assumed volume for each oxide, which the added thickness mostly repeats.", "note": "This is one small glass. Its step scatters from glass to glass by 0.6 to 1.2 V, depending on the layer, so only the mean of many is a prediction. A state's shares are as the DFT code divides it among the atoms, and another division would give other shares.", "zero_of_the_shifts": "The blank only adds HfO₂ to HfO₂, which should shift nothing, yet its vacuum step lies 0.26 ± 0.05 V from that of the stack with no layer, for an unknown cause. So the zero of these shifts is unsure by about that much, and those from the blank were mostly more negative than the measured ones. This layer's mean shift is negative from the blank and positive from the stack with no layer, so the calculation doesn't show which way it moves a threshold.", "threshold_shift_of_all_cells_V": {"mean": -0.143, "standard_error": 0.059, "cells": 124, "mean_from_the_stack_with_no_layer": 0.131}, "r2SCAN": {"vacuum_step_hafnia_less_silica_eV": -1.804, "slab_gap_eV": 3.372, "highest_filled_state_shares": {"O": 0.95, "Si": 0.0, "Hf": 0.05, "Ti": 0.0, "C": 0.0}, "lowest_empty_state_shares": {"O": 0.19, "Si": 0.0, "Hf": 0.01, "Ti": 0.79, "C": 0.0}, "threshold_shift_V": -0.14, "largest_force_left_eV_per_angstrom": 0.478, "dopants": {"C": {"effective_coordination_number": 2.0, "oxygen_bond_angstrom": 1.163, "share_of_its_oxygens_on_Si": 0.0, "share_of_its_oxygens_on_Hf": 0.25}, "Ti": {"effective_coordination_number": 4.15, "oxygen_bond_angstrom": 1.839, "share_of_its_oxygens_on_Si": 0.47, "share_of_its_oxygens_on_Hf": 0.26}}, "Si_O_Si_bridges": 42, "oxygens_on_one_Si": 12, "O_O_bonds": 0}, "structure_from_the_learned_potentials": {"cell_angstrom": [10.5, 10.5, 29.0], "elements": "O O O O O Si Si O Si Si Si Si O O O O O O Si O O O Si O Si Si O Si Si O O O O O O Si O O O O Si O O O O Si Si Si O O O Si Si Si O O O O O O O Si O O O Si O O Si Si O O Hf Hf O Hf Hf O Hf O O O O O Hf O O O O Hf O O Hf Hf Hf Hf Hf O Hf O O Hf Hf O O O O O O O O Hf O O Hf O Hf O O O O O Hf O O Hf O O O O O Hf O O O O Hf O Hf O O O Hf O O O O Ti O O Ti Ti O Ti O O O Ti C O O O O O O C O Ti", "tags": "111000101010110100111100010011000101110011101011010100111101110001110000212121122211121111122121111122212111222222222221211111122122211121121222111111111111111111111111", "positions_angstrom": [[7.603, 10.348, 10.383], [1.164, 7.955, 9.32], [7.26, 6.123, 11.956], [3.056, 2.138, 5.141], [9.836, 2.84, 7.433], [6.588, 8.017, 8.39], [5.928, 6.816, 11.297], [6.633, 6.939, 7.186], [2.724, 8.255, 9.147], [5.746, 5.693, 6.698], [4.415, 2.06, 10.809], [9.728, 3.36, 5.879], [10.014, 9.748, 10.086], [2.592, 0.689, 16.605], [7.892, 8.933, 8.236], [2.875, 2.282, 10.351], [4.562, 0.267, 6.308], [6.863, 2.815, 7.374], [4.156, 4.565, 12.582], [0.706, 3.375, 11.573], [6.605, 10.304, 13.067], [6.317, 7.2, 9.763], [1.737, 2.535, 5.974], [1.404, 1.349, 7.05], [3.181, 6.99, 6.554], [0.517, 6.53, 9.679], [0.522, 5.616, 8.383], [4.098, 9.515, 7.175], [10.488, 10.147, 11.581], [5.501, 8.294, 11.91], [2.936, 9.624, 8.326], [5.341, 8.984, 8.064], [10.031, 4.957, 6.004], [1.202, 0.734, 11.683], [1.696, 6.51, 6.152], [1.343, 2.105, 10.812], [3.388, 8.548, 10.593], [1.479, 5.807, 10.75], [3.284, 7.019, 8.188], [5.412, 4.876, 8.059], [4.332, 9.429, 11.587], [0.448, 1.839, 9.518], [2.543, 4.692, 12.766], [1.871, 3.975, 6.743], [4.582, 3.056, 12.092], [6.883, 3.196, 5.779], [1.108, 4.889, 12.034], [4.026, 1.373, 16.4], [3.531, 8.483, 6.052], [4.059, 2.785, 15.633], [0.426, 2.668, 5.018], [4.385, 4.373, 15.607], [5.512, 3.273, 8.174], [0.095, 1.511, 8.006], [9.524, 6.73, 10.276], [4.75, 5.714, 11.564], [9.223, 1.656, 20.136], [0.878, 9.526, 14.845], [6.562, 4.777, 5.649], [4.657, 0.442, 11.029], [9.222, 0.294, 12.376], [8.712, 10.017, 9.147], [9.449, 0.382, 7.908], [4.343, 6.039, 5.974], [8.344, 2.953, 5.171], [7.816, 10.011, 12.028], [5.425, 2.654, 9.672], [4.738, 4.798, 14.071], [0.892, 5.282, 6.844], [4.426, 1.811, 5.932], [4.299, 2.592, 7.355], [5.72, 2.302, 5.084], [7.464, 1.731, 23.551], [0.496, 2.726, 19.811], [2.211, 0.588, 23.971], [0.512, 7.93, 19.87], [3.963, 1.738, 23.551], [5.772, 9.346, 20.343], [9.208, 0.189, 18.632], [2.208, 5.841, 23.979], [0.461, 2.991, 21.972], [9.211, 8.281, 23.92], [9.212, 9.732, 16.738], [0.473, 4.098, 18.333], [4.041, 2.781, 19.864], [5.716, 0.588, 23.974], [0.452, 6.554, 18.337], [7.678, 6.754, 17.977], [10.301, 5.618, 12.71], [7.489, 2.755, 19.86], [0.384, 1.263, 18.318], [0.459, 5.517, 22.164], [3.959, 6.991, 23.549], [2.151, 0.092, 18.482], [9.212, 9.649, 22.442], [5.678, 5.31, 18.451], [7.459, 7.922, 19.864], [7.493, 1.282, 18.341], [9.273, 5.355, 18.673], [2.255, 6.815, 20.084], [9.209, 5.839, 23.982], [0.46, 1.734, 23.552], [5.712, 9.652, 22.446], [5.711, 4.12, 20.272], [5.711, 5.844, 23.978], [2.167, 9.342, 20.277], [7.292, 9.227, 18.275], [2.362, 1.602, 19.82], [7.464, 0.266, 22.154], [5.71, 3.03, 23.926], [9.212, 3.026, 23.934], [2.21, 9.655, 22.442], [2.208, 8.282, 23.914], [0.46, 8.243, 21.962], [7.462, 6.988, 23.551], [0.46, 0.27, 22.156], [9.211, 4.398, 22.459], [7.47, 2.989, 21.973], [5.707, 8.284, 23.92], [5.108, 0.345, 15.704], [3.962, 8.243, 21.962], [4.522, 8.123, 15.128], [2.238, 5.403, 18.602], [2.2, 4.13, 20.295], [5.719, 1.566, 20.18], [5.791, 0.144, 18.748], [8.285, 3.802, 9.998], [7.466, 8.238, 21.964], [3.96, 5.516, 22.166], [3.922, 4.146, 18.428], [3.964, 0.269, 22.158], [5.711, 4.404, 22.456], [2.213, 3.029, 23.926], [7.828, 2.959, 12.108], [9.272, 4.145, 20.316], [7.519, 4.213, 18.454], [0.459, 6.99, 23.548], [9.181, 6.809, 20.113], [3.979, 7.996, 19.792], [9.21, 0.583, 23.972], [9.211, 9.373, 20.21], [7.463, 5.515, 22.165], [2.208, 4.402, 22.455], [3.963, 2.991, 21.969], [9.134, 3.429, 16.01], [0.568, 9.25, 18.271], [3.956, 6.65, 18.211], [8.961, 6.773, 11.984], [2.012, 7.905, 16.645], [9.539, 7.385, 16.012], [5.569, 9.515, 14.524], [3.147, 7.055, 15.611], [8.351, 8.458, 12.211], [0.299, 8.651, 16.333], [6.985, 8.687, 15.316], [5.777, 6.834, 19.919], [4.528, 1.604, 17.968], [1.895, 8.897, 13.507], [9.946, 3.015, 15.285], [3.028, 5.225, 16.059], [3.616, 9.646, 13.047], [2.226, 7.24, 14.017], [0.257, 2.606, 14.57], [4.019, 9.539, 18.461], [5.611, 4.897, 16.495], [8.055, 3.378, 11.053], [0.651, 8.788, 12.192], [8.026, 8.235, 16.667]]}, "structure_after_r2SCAN": {"cell_angstrom": [10.5, 10.5, 29.0], "elements": "O O O O O Si Si O Si Si Si Si O O O O O O Si O O O Si O Si Si O Si Si O O O O O O Si O O O O Si O O O O Si Si Si O O O Si Si Si O O O O O O O Si O O O Si O O Si Si O O Hf Hf O Hf Hf O Hf O O O O O Hf O O O O Hf O O Hf Hf Hf Hf Hf O Hf O O Hf Hf O O O O O O O O Hf O O Hf O Hf O O O O O Hf O O Hf O O O O O Hf O O O O Hf O Hf O O O Hf O O O O Ti O O Ti Ti O Ti O O O Ti C O O O O O O C O Ti", "tags": "111000101010110100111100010011000101110011101011010100111101110001110000212121122211121111122121111122212111222222222221211111122122211121121222111111111111111111111111", "positions_angstrom": [[7.767, 10.339, 10.399], [1.334, 7.854, 9.549], [7.388, 6.134, 11.972], [3.056, 2.138, 5.141], [9.836, 2.84, 7.433], [6.588, 8.017, 8.39], [6.074, 6.864, 11.311], [6.633, 6.939, 7.186], [2.831, 8.254, 9.183], [5.746, 5.693, 6.698], [4.552, 2.118, 10.842], [9.728, 3.36, 5.879], [10.13, 9.616, 9.995], [3.492, 0.866, 16.682], [7.892, 8.933, 8.236], [3.02, 2.277, 10.34], [4.562, 0.267, 6.308], [6.863, 2.815, 7.374], [4.322, 4.653, 12.629], [0.933, 3.183, 11.747], [6.976, 10.372, 13.082], [6.399, 7.184, 9.755], [1.737, 2.535, 5.974], [1.404, 1.349, 7.05], [3.181, 6.99, 6.554], [0.647, 6.416, 9.741], [0.522, 5.616, 8.383], [4.098, 9.515, 7.175], [10.724, 9.988, 11.467], [5.745, 8.383, 11.878], [2.936, 9.624, 8.326], [5.341, 8.984, 8.064], [10.031, 4.957, 6.004], [1.46, 0.542, 11.481], [1.696, 6.51, 6.152], [1.494, 2.013, 10.782], [3.644, 8.577, 10.54], [1.574, 5.528, 10.702], [3.284, 7.019, 8.188], [5.412, 4.876, 8.059], [4.557, 9.485, 11.545], [0.532, 1.86, 9.508], [2.712, 4.765, 12.837], [1.871, 3.975, 6.743], [4.706, 3.137, 12.117], [6.883, 3.196, 5.779], [1.27, 4.75, 12.086], [4.898, 1.597, 16.485], [3.531, 8.483, 6.052], [4.788, 3.025, 15.756], [0.426, 2.668, 5.018], [5.023, 4.624, 15.664], [5.512, 3.273, 8.174], [0.095, 1.511, 8.006], [9.663, 6.656, 10.356], [4.86, 5.808, 11.589], [10.179, 1.796, 20.18], [1.5, 9.891, 14.732], [6.562, 4.777, 5.649], [4.889, 0.516, 11.044], [9.529, 0.241, 12.28], [8.79, 9.963, 9.125], [9.449, 0.382, 7.908], [4.343, 6.039, 5.974], [8.344, 2.953, 5.171], [8.108, 9.988, 11.995], [5.525, 2.71, 9.685], [5.013, 4.973, 14.064], [0.892, 5.282, 6.844], [4.426, 1.811, 5.932], [4.299, 2.592, 7.355], [5.72, 2.302, 5.084], [8.451, 1.823, 23.558], [1.475, 2.856, 19.828], [3.198, 0.68, 23.978], [1.472, 8.032, 19.872], [4.95, 1.83, 23.558], [6.757, 9.46, 20.351], [10.156, 0.349, 18.719], [3.195, 5.933, 23.986], [1.448, 3.083, 21.979], [10.198, 8.373, 23.927], [10.094, 10.018, 16.75], [1.464, 4.222, 18.344], [5.002, 2.921, 19.874], [6.703, 0.68, 23.981], [1.446, 6.698, 18.3], [8.713, 6.967, 17.935], [10.473, 5.512, 12.75], [8.445, 2.928, 19.862], [1.336, 1.41, 18.365], [1.446, 5.609, 22.171], [4.946, 7.083, 23.555], [3.067, 0.185, 18.525], [10.199, 9.741, 22.449], [6.606, 5.463, 18.393], [8.444, 8.056, 19.875], [8.448, 1.471, 18.373], [10.255, 5.491, 18.623], [3.227, 6.938, 20.088], [10.196, 5.931, 23.988], [1.447, 1.826, 23.558], [6.7, 9.744, 22.453], [6.681, 4.25, 20.262], [6.698, 5.936, 23.985], [3.133, 9.441, 20.274], [8.276, 9.41, 18.318], [3.34, 1.71, 19.828], [8.451, 0.358, 22.16], [6.698, 3.122, 23.933], [10.199, 3.118, 23.941], [3.197, 9.747, 22.449], [3.195, 8.374, 23.921], [1.447, 8.335, 21.968], [8.449, 7.08, 23.558], [1.447, 0.362, 22.163], [10.198, 4.49, 22.466], [8.458, 3.081, 21.979], [6.694, 8.376, 23.927], [5.981, 0.587, 15.777], [4.949, 8.335, 21.969], [5.229, 8.304, 14.984], [3.2, 5.542, 18.597], [3.185, 4.23, 20.301], [6.683, 1.698, 20.23], [6.754, 0.319, 18.79], [8.526, 3.686, 10.254], [8.453, 8.33, 21.971], [4.947, 5.608, 22.172], [4.896, 4.311, 18.435], [4.952, 0.361, 22.165], [6.698, 4.496, 22.463], [3.2, 3.121, 23.933], [7.784, 2.819, 12.281], [10.238, 4.272, 20.284], [8.449, 4.402, 18.43], [1.446, 7.082, 23.555], [10.16, 6.925, 20.088], [4.957, 8.141, 19.794], [10.197, 0.675, 23.979], [10.153, 9.491, 20.268], [8.45, 5.607, 22.172], [3.195, 4.494, 22.462], [4.95, 3.083, 21.976], [10.216, 4.855, 16.296], [1.394, 9.424, 18.34], [4.902, 6.852, 18.206], [9.116, 6.701, 12.045], [2.97, 8.456, 16.715], [10.522, 7.714, 15.978], [6.39, 9.668, 14.701], [3.84, 7.356, 15.665], [8.568, 8.427, 12.22], [1.175, 9.042, 16.305], [7.811, 8.829, 15.414], [6.768, 6.954, 19.859], [5.499, 1.807, 18.011], [2.196, 8.92, 13.418], [10.98, 4.203, 15.683], [3.721, 5.502, 16.276], [3.764, 9.709, 12.934], [2.679, 7.388, 14.25], [1.206, 3.564, 15.059], [4.994, 9.726, 18.505], [6.352, 5.173, 16.387], [8.154, 3.25, 11.266], [0.838, 8.669, 12.197], [8.978, 8.45, 16.709]]}, "run_times": ["melt and quench of 2 cells with the learned potential PET-MAD, 64 runs (168 atoms): 2,254 to 6,858 s each on 4 vCPUs (AMD EPYC, Intel Xeon).", "r²SCAN relaxation, 124 runs (168 atoms): 97 to 1,110 s each on 16 vCPUs (AMD EPYC, Intel Xeon).", "HSE06 single point, 4 runs (168 atoms): 434 to 783 s each on 16 vCPUs (AMD EPYC, Intel Xeon)."]}